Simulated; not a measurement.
{"formula": "C17H10AgF5N4O2", "space_group": "P-1", "property": "point defect", "of": {"defect": "Cl on F's site", "site": ["F", "2i", 0.0109, 0.7606, 0.173]}, "method": {"name": "r²SCAN+rVV10 supercell at one k-point, searched from several starting structures in PBEsol, corrected for its size, and set against HSE06's band edges", "program": "VASP 6.6.1, with our DFT code for the band edges and the permittivity, and pydefect 0.10.1 for the correction"}, "notes": ["An electron that might trap itself beside it wasn't sought. Only the nearest neighbours are listed, so longer bonds may be left out.", "The remaining notes are on the crystal's structure and ground state.", "r²SCAN+rVV10 puts Cu's and Ag's filled d levels too high, so such a compound's gap is typically 0.6 to 1.1 eV too narrow, and can close."], "caution": "Some of these results are doubtful; see the notes after them.", "values": {"stable_charges": null, "transition_levels": null, "formation_energy_with_fermi_level_at_valence_band_top_eV": null, "formation_energy_with_fermi_level_in_mid_gap_eV": null}, "structure": {"cell": {"a": 5.419, "b": 10.325, "c": 14.999, "alpha": 73.44, "beta": 87.53, "gamma": 83.77}, "sites": [["Ag", "2i", 0.1696, 0.0417, 0.3881], ["C", "2i", 0.0252, 0.3615, 0.0094], ["C", "2i", 0.0862, 0.3774, 0.5635], ["C", "2i", 0.1164, 0.5436, 0.4143], ["C", "2i", 0.1485, 0.586, 0.9347], ["C", "2i", 0.1706, 0.446, 0.9452], ["C", "2i", 0.1985, 0.6913, 0.6297], ["C", "2i", 0.2061, 0.4204, 0.4769], ["C", "2i", 0.2249, 0.811, 0.8236], ["C", "2i", 0.2452, 0.7846, 0.1863], ["C", "2i", 0.2658, 0.8386, 0.2726], ["C", "2i", 0.3011, 0.6755, 0.8659], ["C", "2i", 0.3329, 0.884, 0.0961], ["C", "2i", 0.3813, 0.8855, 0.7575], ["C", "2i", 0.4024, 0.6062, 0.6146], ["C", "2i", 0.4236, 0.3395, 0.4525], ["C", "2i", 0.4633, 0.3718, 0.1621], ["C", "2i", 0.4715, 0.2004, 0.498], ["O", "2i", 0.08, 0.9152, 0.2852], ["O", "2i", 0.4632, 0.8029, 0.3149], ["N", "2i", 0.1585, 0.8212, 0.5805], ["N", "2i", 0.3246, 0.8751, 0.516], ["N", "2i", 0.3231, 0.298, 0.2274], ["N", "2i", 0.4028, 0.1686, 0.2685], ["H", "2i", 0.044, 0.2542, 0.0147], ["H", "2i", 0.0468, 0.8599, 0.8379], ["H", "2i", 0.0566, 0.6565, 0.6818], ["H", "2i", 0.157, 0.2856, 0.6151], ["H", "2i", 0.2029, 0.5757, 0.3463], ["H", "2i", 0.298, 0.4028, 0.9012], ["H", "2i", 0.3311, 0.9921, 0.7233], ["H", "2i", 0.3444, 0.1475, 0.5498], ["H", "2i", 0.3818, 0.4746, 0.1303], ["H", "2i", 0.4188, 0.4997, 0.6534], ["F", "2i", 0.0109, 0.7606, 0.173], ["F", "2i", 0.1768, 0.9978, 0.0734], ["F", "2i", 0.3426, 0.8285, 0.0251], ["F", "2i", 0.3918, 0.665, 0.1962], ["F", "2i", 0.4409, 0.0831, 0.8937]], "relaxed_in": "r²SCAN+rVV10", "starting_structure": "a measured one from the Crystallography Open Database"}, "ground_state": {"method": "r²SCAN+rVV10", "program": "our DFT code", "energy_above_hull_meV_per_atom": 345, "magnetic_order": "none"}, "notes_on_the_results": {"notes": ["Charges from +2 to −2 were calculated, in a supercell of 156 atoms whose images lie 10.8 Å apart. There, at one mean-value k-point, away from Γ, VASP relaxed 16 defect structures with PBEsol, and then, with r²SCAN+rVV10, the best at each charge that the defect held. A relaxation stops, often at its first step in the second functional, once it is predicted to gain under 4 meV more in the first or 8 meV in the second, and that gain is counted. One that runs out of steps may have up to 50 meV left. The size correction (after Kumagai and Oba) uses a static permittivity of 3.1 to 4.7 by axis. Of three sites it is on the one that is lowest at a charge of 0, by 0.17 and 0.32 eV in PBEsol. Its other charges were started only there, and on another site its levels may differ. Of the five sites that F has, only three were calculated.", "The band edges are HSE06's, by our DFT code, 2.8 eV apart. Aligned by the mean electrostatic potential, HSE06's valence-band top lies 0.79 eV below r²SCAN+rVV10's, and its conduction-band bottom 0.37 eV above r²SCAN+rVV10's, whose gap is 1.66 eV with the supercell's settings. Unless it is said below, a deep level stays put while those edges move, so its depth changes by that edge's shift.", "The defect's levels aren't settled, since at a charge of +2 a run didn't finish or didn't settle.", "The study goes on without counting those runs of the defect, so none of the numbers below is settled. That leaves no calculated state at a charge of +2, though one there may be stable. It may lie far lower, so any formation energy below may be far too high, and any charge beyond those that were calculated is a guess. The states that are counted give no level in the gap.", "At a charge of 0, it has 1 C at 1.75 Å, where F had 1 C at 1.35 Å, and lies 0.4 Å off the site.", "Formation energy, not settled: 0.63 eV with the Fermi level in mid-gap (0.63 eV at the valence-band top and 0.63 eV at the conduction-band bottom), with chemical potentials, counted from the elements at 0 K, of −1.35 eV for Cl and −2.61 eV for F, in equilibrium with elemental Ag, solid NH₄(HF)₃F from the Materials Project, solid NH₄HF₂ from the Materials Project and solid AgCl from the Materials Project. By these energies the crystal can't form from F₂, H₂, N₂ and O₂ at 1000 K and 1 bar (−1.09 eV for F, −0.71 eV for H, −1.03 eV for N and −1.10 eV for O), so, of the growths that its competing phases allow, the one that needs the least of those gases is taken, whether or not it is the best. These energies put the crystal 342 meV per atom above its competing phases of other formulas, so it is taken as level with them, which narrows the chemical potentials' range or fixes them.", "At a charge of +2 at least one starting structure didn't settle, or rearranged the whole cell, and is left out.", "The remaining notes are on the crystal's structure and ground state.", "Its volume ends 7% smaller than in the measured structure from which it began. The calculation leaves out thermal and zero-point expansion."], "on_the_method": {"known_error": "This sort of defect wasn't checked systematically, but donors' levels deeper than 0.1 eV were 0.4 eV from measured ones on average, and anion vacancies' 0.6 eV; formation energies were 0.5 eV off for Schottky and Frenkel pairs, nearly all in halides, and a like calculation of neutral oxygen vacancies was 0.8 eV off."}}, "run_times": {"this_property": ["Our DFT code, r²SCAN single point, 2 runs (78 atoms): 12 s (18 k-points) and 31 s (60 k-points) on 16 vCPUs (AMD EPYC).", "Our DFT code, r²SCAN single point with band energies, 3 runs (78 atoms): from 19 s (30 k-points, bands at 4 k-points) to 37 s (18 k-points, bands at 57 k-points) on 16 vCPUs, summing to 84 s.", "Our DFT code, HSE06 single point (78 atoms, 8 k-points): 3.4 min on 32 vCPUs (Intel Xeon).", "Our DFT code, r²SCAN DFPT Γ-point phonons, permittivity and Born charges with their ground state (78 atoms, 24 k-points, further k-points of its own for the field's response): 9.3 min on 16 vCPUs (AMD EPYC).", "pydefect, finite-size charge corrections, 10 runs: 2 to 4 s each on 4 vCPUs, summing to 27 s.", "Its runs, timed or not, include those on the perfect crystal, and any on an element, but not those behind its hull of competing phases."]}}